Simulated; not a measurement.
{"material": "amorphous SiO₂/largely crystalline HfO₂ with an oxide layer of 75% V and 25% Dy", "family": "dipole layers between amorphous silica and largely crystalline hafnia", "design": {"dopant": "V", "codopant": "Dy", "share": 25}, "added_cations_1e14_per_cm2": {"Dy": 1.81, "V": 5.44}, "method": "Learned potentials made this structure. NEP89 quenched the two films, and PET-MAD relaxed them, and then, with every mass set to 25 u, melted the middle of the stack at 5000 K, held it at 3200 K for 4.5 ps, cooled it to 1400 K in 9 ps and then to 100 K, and relaxed it. r²SCAN in our DFT code at 500 eV (PAW, Γ point, dipole correction) then relaxed it for up to 12 steps, towards 0.12 eV/Å. Atoms tagged 0 stayed where the potentials put them, and those tagged 2 moved as one body. The undoped stacks' and crystalline oxides' values were calculated beforehand in our DFT code, with the same PAW files. A threshold shift is the vacuum step of a blank, which is the same stack with a layer of HfO₂, less this stack's. The learned potential is poor for open 4f shells, so it melted Y in place of Dy, and only the DFT relaxation tells the two apart. There Dy is trivalent, with its 4f electrons held in the core, so their levels are left out of the gap.", "check_against_measurements": "This method missed its check: for six elements, differences between mean shifts were 0.32 V off, where 0.25 was allowed and predicting no change gives 0.44. That supports a large change's direction, and not its size. The other quantities are unchecked. Measured with Dy alone, in other stacks: about −0.25 V from a 1 nm cap, of which an unknown share reached the interface (Van Elshocht et al., Journal of Vacuum Science and Technology B 27, 209, 2009). No measured shift was compared for V.", "limits": "There is no silicon channel, gate metal or fixed charge, and the layer was put at the interface by hand. The potentials have no explicit long-range electrostatics. PET-MAD's energies favour large dipoles more than r²SCAN's do, so it probably exaggerates differences between layers. The slab's free faces can set its gap. The melt's height is fixed by an assumed volume for each oxide, which the added thickness mostly repeats.", "note": "This is one small glass. Its step scatters from glass to glass by 0.6 to 1.2 V, depending on the layer, so only the mean of many is a prediction. A state's shares are as our DFT code divides it among the atoms, and another division would give other shares.", "caution": "Some of these results are doubtful; see the notes after them.", "zero_of_the_shifts": "The blank only adds HfO₂ to HfO₂, which should shift nothing, yet its vacuum step lies 0.26 ± 0.05 V from that of the stack with no layer, for an unknown cause. So the zero of these shifts is unsure by about that much, and those from the blank were mostly more negative than the measured ones. This layer's mean shift is negative from the blank and positive from the stack with no layer, so the calculation doesn't show which way it moves a threshold.", "threshold_shift_of_all_cells_V": {"mean": -0.246, "standard_error": 0.07, "cells": 124, "mean_from_the_stack_with_no_layer": 0.017}, "r2SCAN": {"vacuum_step_hafnia_less_silica_eV": -1.727, "slab_gap_eV": 0.469, "highest_filled_state_shares": {"O": 0.93, "Si": 0.07, "Hf": 0.0, "V": 0.0, "Dy": 0.0}, "lowest_empty_state_shares": {"O": 0.24, "Si": 0.01, "Hf": 0.0, "V": 0.74, "Dy": 0.0}, "threshold_shift_V": 0.729, "largest_force_left_eV_per_angstrom": 0.478, "dopants": {"Dy": {"effective_coordination_number": 5.94, "oxygen_bond_angstrom": 2.28, "share_of_its_oxygens_on_Si": 0.46, "share_of_its_oxygens_on_Hf": 0.23}, "V": {"effective_coordination_number": 3.79, "oxygen_bond_angstrom": 1.717, "share_of_its_oxygens_on_Si": 0.23, "share_of_its_oxygens_on_Hf": 0.45}}, "Si_O_Si_bridges": 44, "oxygens_on_one_Si": 8, "O_O_bonds": 0}, "structure_from_the_learned_potentials": {"cell_angstrom": [10.5, 10.5, 30.0], "elements": "O O Si Si Si Si O Si O O O Si O O O O O O O O Si Si Si Si O O O O O O O Si O O O O O O Si O Si O O O Si Si Si Si O O Si Si Si O O O Si O O O O O O Si Si Si O O O O O O Hf O O O Hf O Hf O O Hf Hf O Hf O O O O Hf O Hf Hf O O O O O O O O O O O O O O O O Hf O O Hf Hf O Hf O O O O Hf Hf Hf O Hf Hf Hf Hf O O O O O O Hf O O O O Hf Hf O O Hf O O O O V O O O O O V O O O Dy O O O V O O O V V Dy V", "tags": "01000011111001110101001001000010001001101101101111101111101100010011000011211122222122212221112211222121211111121222211212121221121122211211212111111111111111111111111111", "positions_angstrom": [[1.488, 1.186, 7.075], [3.633, 1.14, 10.403], [5.208, 3.607, 6.419], [2.001, 6.512, 8.64], [0.108, 1.765, 7.769], [2.524, 10.424, 6.849], [2.372, 3.559, 10.372], [7.063, 2.294, 10.732], [3.014, 5.669, 12.137], [4.104, 0.469, 12.961], [5.899, 1.664, 11.66], [10.142, 4.735, 8.069], [2.964, 9.984, 8.368], [0.181, 9.392, 10.68], [5.325, 9.64, 9.969], [7.318, 9.343, 13.989], [0.076, 7.246, 5.275], [9.192, 8.219, 12.651], [6.92, 10.474, 6.287], [8.981, 8.03, 16.85], [5.449, 0.636, 6.621], [6.545, 5.991, 6.56], [3.466, 4.379, 11.249], [3.738, 6.014, 6.284], [5.057, 3.62, 8.035], [6.66, 3.662, 9.964], [7.717, 6.801, 5.804], [5.443, 2.107, 5.942], [2.614, 6.814, 5.451], [1.752, 9.341, 5.917], [2.39, 7.129, 10.091], [5.653, 4.68, 9.098], [9.348, 0.839, 7.26], [1.266, 7.563, 7.643], [7.408, 9.176, 11.162], [9.539, 5.99, 7.248], [3.376, 6.123, 7.869], [3.286, 8.444, 12.383], [9.546, 5.234, 10.762], [9.103, 8.836, 6.39], [3.136, 9.713, 13.399], [0.386, 2.017, 9.403], [10.342, 3.314, 7.289], [0.132, 4.149, 11.259], [7.804, 5.857, 13.335], [9.23, 7.217, 6.204], [4.324, 1.62, 11.821], [7.558, 8.525, 12.616], [6.827, 7.057, 12.817], [9.109, 4.586, 9.326], [0.934, 2.855, 10.705], [4.172, 0.146, 9.246], [2.461, 7.157, 11.732], [7.267, 4.45, 13.965], [9.928, 6.776, 10.45], [0.996, 7.366, 12.367], [10.333, 8.071, 11.398], [7.96, 9.428, 8.484], [0.989, 1.914, 12.078], [7.462, 1.019, 9.823], [6.523, 4.466, 5.993], [3.907, 4.44, 5.856], [3.986, 0.092, 6.101], [6.99, 9.932, 9.782], [1.427, 7.761, 6.027], [8.323, 10.082, 7.058], [3.946, 3.152, 12.23], [4.561, 5.049, 10.229], [5.176, 6.732, 6.093], [1.083, 5.178, 8.68], [6.45, 5.825, 8.211], [5.37, 0.556, 8.24], [7.658, 1.569, 20.549], [8.194, 2.608, 11.858], [7.566, 4.174, 22.902], [3.768, 9.337, 14.899], [6.055, 9.531, 19.085], [9.314, 6.045, 21.085], [7.566, 7.955, 24.281], [0.571, 6.708, 22.7], [4.066, 4.18, 22.912], [5.816, 5.29, 23.186], [4.064, 7.958, 24.287], [4.069, 10.285, 19.266], [5.816, 0.046, 23.194], [0.566, 4.179, 22.912], [9.316, 1.409, 24.674], [7.609, 5.232, 19.226], [2.315, 1.414, 24.682], [4.066, 2.71, 24.305], [5.816, 1.411, 24.672], [0.652, 6.656, 20.522], [7.446, 6.689, 20.546], [2.342, 2.672, 20.547], [2.316, 9.106, 24.718], [2.316, 3.858, 24.725], [4.28, 2.466, 18.773], [9.762, 2.859, 13.962], [9.312, 3.854, 24.723], [0.569, 9.433, 22.902], [4.058, 1.461, 22.719], [5.521, 7.81, 20.066], [2.314, 6.664, 24.665], [0.269, 8.249, 19.307], [7.564, 1.456, 22.716], [9.347, 0.363, 21.13], [2.26, 5.418, 21.05], [5.807, 5.451, 21.07], [8.688, 6.543, 14.577], [5.892, 4.066, 19.295], [0.647, 2.654, 18.533], [4.054, 6.709, 22.701], [9.287, 9.37, 18.466], [0.568, 7.956, 24.286], [5.818, 9.102, 24.713], [2.316, 0.052, 23.199], [7.566, 9.429, 22.895], [2.488, 7.899, 20.435], [7.874, 8.242, 19.396], [4.064, 9.433, 22.902], [2.153, 9.496, 19.217], [0.566, 2.709, 24.306], [4.111, 1.404, 20.561], [9.317, 6.659, 24.654], [0.479, 1.573, 20.551], [9.316, 5.29, 23.186], [2.316, 5.296, 23.19], [4.025, 6.601, 20.596], [5.926, 0.208, 20.972], [5.819, 3.856, 24.724], [9.399, 2.873, 20.516], [2.202, 0.19, 20.982], [5.814, 6.662, 24.652], [0.568, 1.461, 22.719], [7.566, 2.707, 24.302], [9.709, 0.335, 13.631], [2.111, 10.411, 17.165], [9.315, 9.099, 24.712], [9.135, 5.121, 17.042], [9.23, 3.83, 18.608], [9.317, 0.046, 23.195], [2.949, 8.121, 17.683], [7.564, 6.702, 22.698], [2.23, 4.074, 19.11], [1.196, 8.367, 15.606], [4.507, 1.722, 15.927], [6.007, 9.679, 17.151], [8.54, 5.341, 12.006], [8.117, 2.89, 13.606], [5.776, 2.707, 20.792], [9.772, 10.404, 16.675], [7.784, 0.205, 19.022], [0.371, 0.258, 18.936], [1.678, 10.366, 13.661], [0.495, 1.302, 13.675], [6.751, 6.414, 16.654], [7.471, 2.794, 18.879], [5.552, 3.986, 17.178], [5.856, 0.058, 15.245], [0.518, 5.165, 19.147], [7.286, 1.732, 14.432], [9.3, 2.42, 16.972], [8.305, 6.442, 16.37], [2.743, 3.774, 17.114], [0.889, 1.669, 15.497], [4.02, 5.158, 19.195], [4.253, 2.94, 17.051], [2.557, 9.022, 16.318], [9.66, 8.865, 14.835], [0.122, 1.432, 17.029]]}, "structure_after_r2SCAN": {"cell_angstrom": [10.5, 10.5, 30.0], "elements": "O O Si Si Si Si O Si O O O Si O O O O O O O O Si Si Si Si O O O O O O O Si O O O O O O Si O Si O O O Si Si Si Si O O Si Si Si O O O Si O O O O O O Si Si Si O O O O O O Hf O O O Hf O Hf O O Hf Hf O Hf O O O O Hf O Hf Hf O O O O O O O O O O O O O O O O Hf O O Hf Hf O Hf O O O O Hf Hf Hf O Hf Hf Hf Hf O O O O O O Hf O O O O Hf Hf O O Hf O O O O V O O O O O V O O O Dy O O O V O O O V V Dy V", "tags": "01000011111001110101001001000010001001101101101111101111101100010011000011211122222122212221112211222121211111121222211212121221121122211211212111111111111111111111111111", "positions_angstrom": [[1.488, 1.186, 7.075], [3.674, 1.231, 10.329], [5.208, 3.607, 6.419], [2.001, 6.512, 8.64], [0.108, 1.765, 7.769], [2.524, 10.424, 6.849], [2.374, 3.598, 10.317], [7.034, 2.263, 10.75], [2.949, 5.66, 12.124], [3.993, 0.476, 12.845], [5.883, 1.711, 11.739], [10.142, 4.735, 8.069], [2.964, 9.984, 8.368], [0.234, 9.344, 10.481], [5.285, 9.646, 9.991], [7.174, 9.518, 13.58], [0.076, 7.246, 5.275], [9.221, 8.244, 12.503], [6.92, 10.474, 6.287], [9.564, 7.827, 16.446], [5.449, 0.636, 6.621], [6.545, 5.991, 6.56], [3.453, 4.399, 11.226], [3.738, 6.014, 6.284], [5.057, 3.62, 8.035], [6.642, 3.618, 9.959], [7.717, 6.801, 5.804], [5.443, 2.107, 5.942], [2.614, 6.814, 5.451], [1.752, 9.341, 5.917], [2.374, 7.114, 10.081], [5.653, 4.68, 9.098], [9.348, 0.839, 7.26], [1.266, 7.563, 7.643], [7.398, 8.85, 10.918], [9.539, 5.99, 7.248], [3.376, 6.123, 7.869], [3.392, 8.387, 12.236], [9.573, 5.163, 10.702], [9.103, 8.836, 6.39], [3.226, 9.616, 13.288], [0.392, 1.996, 9.391], [10.342, 3.314, 7.289], [0.111, 4.056, 11.264], [7.926, 5.794, 13.208], [9.23, 7.217, 6.204], [4.294, 1.661, 11.786], [7.574, 8.473, 12.466], [6.911, 7.007, 12.888], [9.102, 4.531, 9.289], [0.983, 2.821, 10.665], [4.172, 0.146, 9.246], [2.467, 7.158, 11.701], [7.461, 4.395, 13.933], [10.035, 6.684, 10.434], [1.008, 7.482, 12.364], [10.347, 8.081, 11.247], [7.96, 9.428, 8.484], [1.169, 1.817, 11.973], [7.421, 0.945, 9.906], [6.523, 4.466, 5.993], [3.907, 4.44, 5.856], [3.986, 0.092, 6.101], [6.956, 9.867, 9.746], [1.427, 7.761, 6.027], [8.323, 10.082, 7.058], [3.912, 3.183, 12.218], [4.576, 5.068, 10.239], [5.176, 6.732, 6.093], [1.083, 5.178, 8.68], [6.45, 5.825, 8.211], [5.37, 0.556, 8.24], [8.018, 1.325, 20.06], [8.216, 2.566, 11.844], [7.932, 3.9, 22.413], [4.089, 9.17, 14.641], [6.432, 9.284, 18.681], [9.678, 5.766, 20.602], [7.933, 7.681, 23.792], [0.937, 6.434, 22.21], [4.432, 3.906, 22.422], [6.183, 5.016, 22.696], [4.431, 7.684, 23.797], [4.43, 10.069, 18.86], [6.183, -0.228, 22.704], [0.932, 3.905, 22.422], [9.682, 1.135, 24.184], [7.978, 5.017, 18.728], [2.681, 1.14, 24.192], [4.432, 2.436, 23.816], [6.183, 1.137, 24.182], [1.015, 6.414, 20.063], [7.818, 6.449, 20.071], [2.706, 2.441, 20.15], [2.683, 8.832, 24.228], [2.682, 3.584, 24.235], [4.471, 2.293, 18.257], [9.993, 2.772, 13.865], [9.679, 3.58, 24.234], [0.935, 9.159, 22.412], [4.425, 1.186, 22.229], [5.921, 7.564, 19.652], [2.681, 6.389, 24.175], [0.657, 8.04, 18.905], [7.931, 1.182, 22.227], [9.713, 0.095, 20.632], [2.634, 5.158, 20.555], [6.18, 5.198, 20.578], [9.105, 6.361, 14.224], [6.267, 3.852, 18.791], [1.062, 2.44, 18.12], [4.42, 6.435, 22.211], [9.693, 9.163, 18.046], [0.934, 7.682, 23.797], [6.184, 8.828, 24.224], [2.682, -0.222, 22.71], [7.932, 9.155, 22.406], [2.839, 7.657, 20.097], [8.267, 8.013, 18.94], [4.431, 9.159, 22.412], [2.538, 9.223, 18.847], [0.932, 2.435, 23.816], [4.453, 1.205, 20.078], [9.684, 6.385, 24.164], [0.852, 1.351, 20.115], [9.682, 5.016, 22.696], [2.682, 5.022, 22.701], [4.397, 6.38, 20.11], [6.313, -0.028, 20.505], [6.186, 3.582, 24.234], [9.761, 2.627, 20.061], [2.545, -0.053, 20.536], [6.181, 6.388, 24.162], [0.934, 1.187, 22.229], [7.932, 2.433, 23.812], [9.851, 0.246, 13.506], [2.448, 9.886, 16.784], [9.681, 8.825, 24.222], [9.556, 4.888, 16.596], [9.6, 3.637, 18.177], [9.684, -0.228, 22.705], [3.5, 7.72, 17.493], [7.931, 6.428, 22.208], [2.613, 3.864, 18.697], [1.81, 7.717, 15.302], [4.584, 1.709, 15.41], [6.216, 9.451, 16.785], [8.402, 5.274, 11.774], [8.279, 2.847, 13.569], [6.099, 2.459, 20.266], [10.249, 10.178, 16.273], [8.144, -0.018, 18.527], [0.775, 0.064, 18.494], [1.712, 10.023, 13.642], [0.567, 1.294, 13.556], [7.236, 6.35, 16.31], [7.832, 2.581, 18.426], [5.91, 3.808, 16.715], [5.972, 0.002, 14.991], [0.884, 4.941, 18.69], [7.474, 1.736, 14.429], [9.629, 2.156, 16.645], [8.791, 6.293, 16.002], [3.04, 3.792, 16.651], [1.3, 1.57, 15.24], [4.399, 4.938, 18.731], [4.494, 2.896, 16.572], [3.067, 8.505, 16.058], [10.494, 8.623, 14.394], [0.494, 1.222, 16.726]]}, "notes_on_the_results": {"known_limit": "Where our DFT code holds a lanthanide's 4f shell in the core, it uses pslibrary's PAW files with an added f projector. That projector was set by agreement with VASP, so a repeat in VASP isn't wholly independent. "}, "run_times": ["melt and quench of 2 cells with the learned potential PET-MAD, 64 runs (170 atoms): 2,067 to 5,485 s each on 4 vCPUs (AMD EPYC, Intel Xeon).", "r²SCAN relaxation in our DFT code, 127 runs (170 atoms): 118 to 1,572 s each on 16 vCPUs (AMD EPYC, Intel Xeon).", "HSE06 single point in our DFT code, 4 runs (170 atoms): 917 to 1,765 s each on 16 vCPUs (AMD EPYC, Intel Xeon)."]}